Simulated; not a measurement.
{"formula": "Sc2Co21B6", "space_group": "Fm-3m", "property": "orbital make-up of the electronic states", "method": {"name": "r²SCAN, with Löwdin's projections of the states", "program": "our DFT code", "known_error": "In our tests on 61 crystals, our DFT code and VASP agreed within 0.05 eV on a centre and 1 point on a share nine times in ten, but another choice of orbitals often changes a share by 10 to 60% of itself, and typically moves a centre by 0.1 eV, or by 0.3 for an early metal's d and 0.7 for a metal's p."}, "notes": ["Our DFT code projects the states on free atoms' orbitals, made orthogonal by Löwdin's method, and our own script averages over energy, so counts and shares are approximate.", "A shell's centre is the mean energy of the middle 80% of its filled states, over all its element's atoms, and its marks are the means around their 10% and 90% points. Its count includes its share of the bonds, so a formally empty shell has one too.", "Energies are from the Fermi level, and states are counted down to −12 eV, or −17 for Sc 3d and B 2p. A shell may have gaps between its marks, so its centre is a mean and needn't be a level. Weight in a distant band can pull a mark far out, and the centre too.", "Densities of states are of both spins, and are converged to about 5%, except beside narrow peaks and in dips. Those at the Fermi level are averaged over about 0.1 eV, so beside a steep edge they take in its tail.", "The rest of the states lies in shells that aren't named, such as most elements' outer s, or in no orbital, as between the atoms. Most metals' empty p shells aren't projected on, so their neighbours' counts and shares take in part of that weight.", "The d shell of Sc is wide enough to take in part of the neighbours' states, so its weight in the filled states and at the Fermi level can be too high.", "The remaining notes are on the crystal's structure and ground state.", "r²SCAN puts the magnetic metals Cr, Fe and Co too low in energy beside many of their compounds, so one that has been made can seem unstable, most of all where that element is among its competing phases.", "r²SCAN can give a metal moments that are too large, or that the real one lacks, and can choose the wrong order."], "values": {"filled_shells": {"Sc 3d": {"electrons_per_atom": 2.0, "centre_eV": -2.43, "lower_mark_eV": -5.0, "upper_mark_eV": -0.7}, "Co 3d": {"electrons_per_atom": 7.8, "centre_eV": -2.59, "lower_mark_eV": -4.8, "upper_mark_eV": -0.7}, "B 2p": {"electrons_per_atom": 2.9, "centre_eV": -4.62, "lower_mark_eV": -6.7, "upper_mark_eV": -1.5}}, "states_at_the_fermi_level_per_eV_per_atom": 0.85, "mean_states_per_eV_per_atom_in_ranges_from_the_fermi_level": {"−1.5 to 0 eV": 0.93, "−0.3 to 0 eV": 0.81, "0 to 0.3 eV": 0.86, "0 to 1.5 eV": 0.72}, "shares_at_the_fermi_level_percent": {"Co 3d": 85, "B 2p": 5, "Sc 3d": 2, "the rest": 8}, "states_at_the_fermi_level_per_eV_per_atom_of_its_element": {"Sc 3d": 0.22, "Co 3d": 1.0, "B 2p": 0.22}}, "structure": {"cell": {"a": 10.526}, "sites": [["Sc", "8c", 0.25, 0.25, 0.25], ["Co", "4a", 0, 0, 0], ["Co", "32f", 0.3868, 0.3868, 0.3868], ["Co", "48h", 0, 0.1719, 0.1719], ["B", "24e", 0.2684, 0, 0]], "relaxed_in": "r²SCAN", "starting_structure": "a calculated one from the Materials Project"}, "ground_state": {"method": "r²SCAN", "program": "our DFT code", "energy_above_hull_meV_per_atom": 43, "magnetic_order": "ferromagnetic"}, "notes_on_the_results": {"notes": ["Within 1.5 eV of the Fermi level the density of states, per eV and atom and averaged over about 0.1 eV, is highest (1.59) at the lower end of that range. Within 1.5 eV of the Fermi level it is lowest (0.53) at +0.35 eV."]}, "run_times": {"this_property": ["Our DFT code, r²SCAN single point with density of states (29 atoms, 6×6×6 k-mesh, 11×11×11 k-mesh for the density of states, spin-polarised): 89 s on 16 vCPUs (AMD EPYC)."]}}